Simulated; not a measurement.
{"formula": "Ba5CrN5", "space_group": "C2/m", "property": "lattice thermal conductivity", "of": {"temperature_K": 300}, "method": {"name": "the phonons' Boltzmann equation with three-phonon, four-phonon and isotope scattering, and wave-like tunnelling between branches, on forces from r²SCAN+rVV10", "program": "The DFT code, phono3py 4.13 and FourPhonon 1.3, with our own scripts for the force constants", "known_error": "In our test of r²SCAN near 300 K on 44 crystals that are bonded in three dimensions, it lay typically 13% above single crystals' measured values and 50% above polycrystals', and one in ten was off by a factor of 2."}, "notes": ["The crystal is taken as perfectly ordered, and any mixing of its elements on one kind of site, as in a solid solution, would usually lower the conductivity, and greatly if their masses differ widely.", "The conductivity is a mean over directions, for the perfect lattice as it is at 0 K, whether or not that survives to this temperature.", "The force constants were fitted to the forces in 70 randomly displaced supercells, without the long-range forces of Born charges, for which the crystal's gap in r²SCAN+rVV10 is too narrow.", "The strongest bonds set the cubic forces' share, which says little of a loosely held atom.", "The carriers' medians are weighted by the heat that each mode carries, and that of the free path needn't be the product of the other two. These medians follow whichever modes still carry the heat, so more scattering can raise them.", "The carriers' speed along a direction is only its part that way, and the figures that name no direction are of the mean.", "Branches are counted from the lowest at each wavevector.", "The phonons' mesh has 250 wavevectors, and a listed mode's share of the heat is that of all its equivalent wavevectors together. The modes nearest Γ also stand for the longer waves that the mesh misses, so their shares, and those of the lowest frequencies, depend on the mesh.", "Tunnelling between branches is in the conductivity, and is left out of the shares of the heat and of the medians.", "The grains' walls are taken to scatter every phonon. The values by axis within one grain have the bulk crystal's tunnelling.", "An element's sites are numbered in the order in which the structure lists them.", "Wavevectors q are in the reciprocal axes of the conventional cell."], "caution": "The crystal's structure or ground state is in some doubt; see the notes after the results.", "values": {"conductivity_W_per_m_K": 2.7, "conductivity_by_axis_W_per_m_K": {"a": 3.6, "b": 3.3, "c": 1.4}, "principal_conductivities_W_per_m_K": [1.3, 3.3, 3.6], "isotopically_pure_conductivity_W_per_m_K": 2.7, "conductivity_in_100_nm_grains_W_per_m_K": 1.7, "conductivity_by_axis_within_one_100_nm_grain_W_per_m_K": {"a": 2.2, "b": 2.1, "c": 0.9}, "frequency_below_which_heat_is_carried_in_100_nm_grains_cm-1": {"50%": 36, "90%": 113}, "percent_of_heat_by_the_lowest_three_branches_in_100_nm_grains": 76, "lattice_thermal_diffusivity_mm2_per_s": 1.9, "isochoric_heat_capacity_MJ_per_m3_K": 1.43, "heat_carriers": {"median_free_path_nm": 68, "median_speed_km_per_s": 2.1, "median_lifetime_ps": 26, "percent_of_heat_capacity_that_carries_half_the_heat": 0.75}, "heat_carriers_along_the_best_direction": {"median_speed_km_per_s": 1.9, "median_lifetime_ps": 26, "percent_of_heat_capacity_that_carries_half_the_heat": 0.45}, "heat_carriers_along_the_worst_direction": {"median_speed_km_per_s": 1.1, "median_lifetime_ps": 36, "percent_of_heat_capacity_that_carries_half_the_heat": 0.23}, "frequency_below_which_heat_is_carried_cm-1": {"50%": 30, "90%": 73}, "percent_of_heat_by_frequency_cm-1": {"0 to 20": 21, "20 to 40": 50, "40 to 60": 15, "60 to 80": 5, "80 to 100": 2, "100 to 120": 1, "120 to 140": 1, "over 140": 5}, "percent_of_heat_by_branch": {"1": 29, "2": 26, "3": 30, "4": 2, "5": 2, "6": 1, "7 to 66": 11}, "modes_that_carry_the_most_heat": [{"branch": 3, "at": "q = (0, 1/5, 0)", "equivalent_wavevectors": 2, "frequency_cm-1": 23, "speed_km_per_s": 3.9, "lifetime_ps": 58, "percent_of_heat": 3.1}, {"branch": 3, "at": "q = (1/5, 0, 0)", "equivalent_wavevectors": 2, "frequency_cm-1": 25, "speed_km_per_s": 3.7, "lifetime_ps": 48, "percent_of_heat": 2.9}, {"branch": 3, "at": "q = (1/5, 0, −1/5)", "equivalent_wavevectors": 2, "frequency_cm-1": 27, "speed_km_per_s": 3.5, "lifetime_ps": 45, "percent_of_heat": 2.7}, {"branch": 3, "at": "q = (1/5, 1/5, 0)", "equivalent_wavevectors": 4, "frequency_cm-1": 34, "speed_km_per_s": 3.6, "lifetime_ps": 27, "percent_of_heat": 2.5}, {"branch": 1, "at": "q = (1/5, 1/5, 0)", "equivalent_wavevectors": 4, "frequency_cm-1": 16, "speed_km_per_s": 2.1, "lifetime_ps": 78, "percent_of_heat": 2.4}, {"branch": 1, "at": "q = (1/5, 0, 0)", "equivalent_wavevectors": 2, "frequency_cm-1": 14, "speed_km_per_s": 2.1, "lifetime_ps": 120, "percent_of_heat": 2.3}, {"branch": 3, "at": "q = (1/5, 1/5, −1/5)", "equivalent_wavevectors": 4, "frequency_cm-1": 35, "speed_km_per_s": 3.4, "lifetime_ps": 23, "percent_of_heat": 2.1}, {"branch": 3, "at": "q = (0, 1/5, 1/5)", "equivalent_wavevectors": 4, "frequency_cm-1": 27, "speed_km_per_s": 2.7, "lifetime_ps": 37, "percent_of_heat": 2.1}], "heat_capacity_weighted_anharmonic_linewidth_percent_of_frequency": 2.7, "cubic_forces_at_classical_thermal_displacements_percent_of_harmonic": 15, "four_phonon_percent_of_heat_carrying_phonons_scattering": 4, "tunnelling_percent_of_conductivity": 7}, "structure": {"cell": {"a": 10.524, "b": 11.676, "c": 9.368, "beta": 111.1}, "sites": [["Ba", "4i", 0.0758, 0, 0.2019], ["Ba", "4i", 0.3363, 0, 0.0065], ["Ba", "4i", 0.3873, 0, 0.6157], ["Ba", "8j", 0.1705, 0.2647, 0.7562], ["Cr", "4g", 0, 0.2424, 0], ["N", "4i", 0.3496, 0, 0.3111], ["N", "8j", 0.0589, 0.3281, 0.1622], ["N", "8j", 0.1299, 0.1535, 0.9922]], "relaxed_in": "r²SCAN+rVV10", "starting_structure": "a calculated one from the Materials Project"}, "ground_state": {"method": "r²SCAN+rVV10", "program": "dft", "energy_above_hull_meV_per_atom": 0, "magnetic_order": "none"}, "notes_on_the_results": {"notes": ["The direction of the lowest principal value lies 4° from the normal to a and b.", "The conductivity would be 5% higher without four-phonon scattering, and unchanged in the relaxation-time approximation.", "Our own correction for the longest sound waves, which phono3py's mesh samples poorly, gives 15% of the conductivity.", "Tunnelling isn't calculated again for the mean values without four-phonon scattering, with one isotope of each element and in grains, but is held at 0.18 W/(m K).", "By the fitted force constants, the lowest optical mode at Γ is 67 cm⁻¹, moving the atoms mostly along b, with 96% of its kinetic energy on Ba (49% on Ba3 and 40% on Ba4); and the lowest mode of the waves that double the cell, at q = (0, 0, 1/2), is 15 cm⁻¹, moving the atoms mostly along b, with 84% of its kinetic energy on Ba (35% on Ba4 and 20% on Ba2). Under 40 cm⁻¹ the fit can be off by tens of cm⁻¹, and can hide a weak instability.", "A separate calculation of its harmonic spectrum, by frozen waves, found no imaginary mode at its own wavevectors.", "The remaining notes are on the crystal's structure and ground state.", "In r²SCAN+rVV10, a gap as narrow as this crystal's is often half the real one, or less."]}, "run_times": {"this_property": ["Drawing of randomly displaced supercells: 3 s on 4 vCPUs (AMD EPYC).", "r²SCAN+rVV10 single point, 74 runs: from 42 s (66 atoms, 18 k-points) to 3.5 min (110 atoms, 20 k-points) on 16 vCPUs (AMD EPYC), summing to 2.0 h.", "phono3py and FourPhonon, phonon Boltzmann transport with three-phonon scattering and randomly sampled four-phonon processes, after a fit of force constants to given forces (22 atoms, 250 three-phonon q-points): 7.0 min on 16 vCPUs (AMD EPYC).", "Together these used 34 vCPU-hours."]}}